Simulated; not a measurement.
{"series": "Capture at the (+1/0) level of Mg on a cation's site, in several hosts", "what_changes": "the host", "about": "These values are gathered from the members' own records, and the series may have further members that aren't given here. A pair of members is compared in the methods that have both. The methods disagree on it if two put it in opposite orders, each by more than any stated margin, and it's otherwise too close to tell if one is within that margin. Signs are counted likewise. A percentage is null where the mean size is within the margin. Agreement between methods doesn't show that they're right.", "quantities": [{"quantity": "the level above the valence band, in eV", "methods_and_checks": ["DFT, in supercells of 120 to 224 sites, with the screened hybrid HSE06, r²SCAN with 1/ε∞ of exact exchange (DD-r²SCAN), the middle-range hybrid HISS and plain r²SCAN. Each has its own band edges and its own curves, along the line between the two charges' minima. A small v is a vacancy. HSE06's levels passed their lab check, missing 55 measured ones, mostly in Si, Ge and GaN, by 0.13 eV on average (10% of the gap), while HISS's and r²SCAN's failed it. HSE06's differences within a host missed by 0.14 eV, nearly their own mean size, its only three in oxides were about 0.4 eV too shallow, and no gate oxide or silicon nitride was checked."], "members": [{"member": "Mg_Cu in cuprite Cu₂O", "note": "Its own record has further notes. In Mg_Cu(+1), Mg has left its site. In Mg_Cu(0), Mg has left its site.", "HSE06": 1.52, "DD-r²SCAN": 1.51, "HISS": 2.14}, {"member": "Mg_In in bixbyite In₂O₃", "note": "Its own record has further notes. It's outside the gap in r²SCAN. The search for starts, in HSE06 or r²SCAN, met a state well under its own lowest Mg_In(+1), at this charge or another, in which the host had rearranged further or another defect had formed. That state wasn't taken as a start. The search for starts, in HSE06 or r²SCAN, met a state well under its own lowest Mg_In(0), at this charge or another, in which the host had rearranged further or another defect had formed. That state wasn't taken as a start.", "HSE06": 0.36, "DD-r²SCAN": 0.9, "HISS": 0.84, "r²SCAN": -0.06}, {"member": "Mg_Sn in rutile SnO₂", "note": "Its own record has further notes. It's outside the gap in r²SCAN. The search for starts, in HSE06 or r²SCAN, met a state well under its own lowest Mg_Sn(+1), at this charge or another, in which the host had rearranged further or another defect had formed. That state wasn't taken as a start.", "HSE06": 0.42, "DD-r²SCAN": 1.1, "HISS": 1.11}, {"member": "Mg_Ti in anatase TiO₂", "note": "Its own record has further notes. The search for starts, in HSE06 or r²SCAN, met a state well under its own lowest Mg_Ti(+1), at this charge or another, in which the host had rearranged further or another defect had formed. That state wasn't taken as a start. The search for starts, in HSE06 or r²SCAN, met a state well under its own lowest Mg_Ti(0), at this charge or another, in which the host had rearranged further or another defect had formed. That state wasn't taken as a start.", "HSE06": 0.82, "DD-r²SCAN": 1.02, "HISS": 1.43, "r²SCAN": 0.11}, {"member": "Mg_Ga in β-Ga₂O₃", "note": "It lies on site 2 of Ga's 2 kinds (6 O at a mean 2.00 Å in the crystal). Its own record has further notes."}, {"member": "Mg_Zr in monoclinic ZrO₂", "note": "Its own record has further notes. The search for starts, in HSE06 or r²SCAN, met a state well under its own lowest Mg_Zr(+1), at this charge or another, in which the host had rearranged further or another defect had formed. That state wasn't taken as a start.", "HSE06": 0.7, "DD-r²SCAN": 1.13}, {"member": "Mg_Al in rhombohedral LaAlO₃", "note": "Its own record has further notes.", "DD-r²SCAN": 0.64, "HISS": 0.57}, {"member": "Mg_B in bulk hexagonal BN", "note": "Its own record has further notes. In Mg_B(+1), Mg has left its site. In Mg_B(0), Mg has left its site.", "HSE06": 0.98, "DD-r²SCAN": 1.54, "r²SCAN": 0.57}, {"member": "Mg_Ge in quartz-type GeO₂", "note": "Its own record has further notes. In Mg_Ge(+1), Mg has left its site. In Mg_Ge(0), Mg has left its site. Its +1 is a form that was reached from a neighbouring charge, 0.82 eV (15% of the gap) under the search's, and other members may have such a form uncounted. The search for starts, in HSE06 or r²SCAN, met a state well under its own lowest Mg_Ge(+1), at this charge or another, in which the host had rearranged further or another defect had formed. That state wasn't taken as a start.", "HSE06": 1.61, "DD-r²SCAN": 2.94, "HISS": 2.31, "r²SCAN": 0.79}, {"member": "Mg_Sc in bixbyite Sc₂O₃", "note": "It lies on site 2 of Sc's 2 kinds (6 O at a mean 2.12 Å in the crystal). Its own record has further notes. It's outside the gap in r²SCAN. The search for starts, in HSE06 or r²SCAN, met a state well under its own lowest Mg_Sc(+1), at this charge or another, in which the host had rearranged further or another defect had formed. That state wasn't taken as a start. The search for starts, in HSE06 or r²SCAN, met a state well under its own lowest Mg_Sc(0), at this charge or another, in which the host had rearranged further or another defect had formed. That state wasn't taken as a start.", "HSE06": 0.52, "DD-r²SCAN": 1.06, "HISS": 1.02, "r²SCAN": -0.03}, {"member": "Mg_Hf in monoclinic HfO₂", "note": "Its own record has further notes. The search for starts, in HSE06 or r²SCAN, met a state well under its own lowest Mg_Hf(+1), at this charge or another, in which the host had rearranged further or another defect had formed. That state wasn't taken as a start.", "HSE06": 0.64, "DD-r²SCAN": 1.12, "HISS": 1.18}, {"member": "Mg_B in cubic BN", "note": "Its own record has further notes. It's outside the gap in r²SCAN.", "HSE06": 0.07, "DD-r²SCAN": 0.32, "HISS": 0.16, "r²SCAN": -0.09}, {"member": "Mg_Al in θ-Al₂O₃", "note": "It lies on site 2 of Al's 2 kinds (6 O at a mean 1.93 Å in the crystal). Its own record has further notes.", "DD-r²SCAN": 1.38}, {"member": "Mg_Si in α-quartz SiO₂", "note": "Its own record has further notes. In Mg_Si(+1), Mg has left its site. In Mg_Si(0), Mg has left its site. The search for starts, in HSE06 or r²SCAN, met a state well under its own lowest Mg_Si(+1), at this charge or another, in which the host had rearranged further or another defect had formed. That state wasn't taken as a start.", "HSE06": 1.18, "DD-r²SCAN": 2.99, "HISS": 1.85}, {"member": "Mg_Al in α-Al₂O₃", "note": "Its own record has further notes.", "HSE06": 0.29, "DD-r²SCAN": 1.3, "HISS": 0.75}]}, {"quantity": "the mean of the two charges' relaxation energies, in eV", "methods_and_checks": ["DFT, in supercells of 120 to 224 sites, with the screened hybrid HSE06, r²SCAN with 1/ε∞ of exact exchange (DD-r²SCAN), the middle-range hybrid HISS and plain r²SCAN. Each has its own band edges and its own curves, along the line between the two charges' minima. A small v is a vacancy. These missed their lab check: 20 in HSE06, mostly in GaN, were too large by 0.17 eV on average (53% of their mean), as an offset and not a factor, though changes within a host were good to 28%."], "members": [{"member": "Mg_Cu in cuprite Cu₂O", "note": "Its own record has further notes. In Mg_Cu(+1), Mg has left its site. In Mg_Cu(0), Mg has left its site.", "DD-r²SCAN": 0.14, "r²SCAN": 0.06}, {"member": "Mg_In in bixbyite In₂O₃", "note": "Its own record has further notes. HSE06's, DD-r²SCAN's and r²SCAN's rest on an extended curve.", "HSE06": 0.96, "DD-r²SCAN": 1.18}, {"member": "Mg_Sn in rutile SnO₂", "note": "Its own record has further notes. HSE06's, DD-r²SCAN's and r²SCAN's rest on an extended curve.", "DD-r²SCAN": 1.23, "HISS": 1.35}, {"member": "Mg_Ti in anatase TiO₂", "note": "Its own record has further notes. HSE06's, DD-r²SCAN's and r²SCAN's rest on an extended curve.", "HSE06": 1.41, "DD-r²SCAN": 1.44, "HISS": 1.68}, {"member": "Mg_Ga in β-Ga₂O₃", "note": "It lies on site 2 of Ga's 2 kinds (6 O at a mean 2.00 Å in the crystal). Its own record has further notes. HSE06's and DD-r²SCAN's rest on an extended curve."}, {"member": "Mg_Zr in monoclinic ZrO₂", "note": "Its own record has further notes. HSE06's and DD-r²SCAN's rest on an extended curve.", "HSE06": 1.24, "DD-r²SCAN": 1.4, "HISS": 1.53}, {"member": "Mg_Al in rhombohedral LaAlO₃", "note": "Its own record has further notes. HSE06's, DD-r²SCAN's and HISS's rest on an extended curve.", "DD-r²SCAN": 1.15, "HISS": 1.34}, {"member": "Mg_B in bulk hexagonal BN", "note": "Its own record has further notes. In Mg_B(+1), Mg has left its site. In Mg_B(0), Mg has left its site.", "HSE06": 0.57, "DD-r²SCAN": 0.65, "HISS": 0.68, "r²SCAN": 0.5}, {"member": "Mg_Ge in quartz-type GeO₂", "note": "Its own record has further notes. In Mg_Ge(+1), Mg has left its site. In Mg_Ge(0), Mg has left its site. Its +1 is a form that was reached from a neighbouring charge, 0.82 eV (15% of the gap) under the search's, and other members may have such a form uncounted.", "HSE06": 1.28, "DD-r²SCAN": 1.51, "HISS": 1.51, "r²SCAN": 0.79}, {"member": "Mg_Sc in bixbyite Sc₂O₃", "note": "It lies on site 2 of Sc's 2 kinds (6 O at a mean 2.12 Å in the crystal). Its own record has further notes. HSE06's, DD-r²SCAN's, HISS's and r²SCAN's rest on an extended curve.", "HSE06": 1.15, "DD-r²SCAN": 1.35, "HISS": 1.48}, {"member": "Mg_Hf in monoclinic HfO₂", "note": "Its own record has further notes. HSE06's, DD-r²SCAN's and HISS's rest on an extended curve.", "HSE06": 1.22, "DD-r²SCAN": 1.41, "HISS": 1.58}, {"member": "Mg_B in cubic BN", "note": "Its own record has further notes. HSE06's, DD-r²SCAN's and HISS's rest on an extended curve.", "HSE06": 0.32}, {"member": "Mg_Al in θ-Al₂O₃", "note": "It lies on site 2 of Al's 2 kinds (6 O at a mean 1.93 Å in the crystal). Its own record has further notes. HSE06's, DD-r²SCAN's and HISS's rest on an extended curve.", "HISS": 1.54}, {"member": "Mg_Si in α-quartz SiO₂", "note": "Its own record has further notes. In Mg_Si(+1), Mg has left its site. In Mg_Si(0), Mg has left its site.", "HSE06": 1.4, "DD-r²SCAN": 1.73, "HISS": 1.68}, {"member": "Mg_Al in α-Al₂O₃", "note": "Its own record has further notes. HSE06's, DD-r²SCAN's and HISS's rest on an extended curve.", "HSE06": 1.37, "HISS": 1.72}]}, {"quantity": "the classical barrier to capturing an electron, in eV, where the level is in the gap and the curves give one under 2.5", "methods_and_checks": ["DFT, in supercells of 120 to 224 sites, with the screened hybrid HSE06, r²SCAN with 1/ε∞ of exact exchange (DD-r²SCAN), the middle-range hybrid HISS and plain r²SCAN. Each has its own band edges and its own curves, along the line between the two charges' minima. A small v is a vacancy. These missed their lab check: half of 16 in HSE06 were 0.12 to 2.3 eV where the measured activation energy is under 0.09, so a high one doesn't show that the real capture is slow."], "members": [{"member": "Mg_Cu in cuprite Cu₂O", "note": "Its own record has further notes. In Mg_Cu(+1), Mg has left its site. In Mg_Cu(0), Mg has left its site. HSE06's, DD-r²SCAN's and HISS's rest on an extended curve."}, {"member": "Mg_In in bixbyite In₂O₃", "note": "Its own record has further notes. HSE06's rests on an extended curve."}, {"member": "Mg_Sn in rutile SnO₂", "note": "Its own record has further notes. HSE06's is 0.6 to 1.0, by where the extension begins. DD-r²SCAN's and HISS's rest on an extended curve. In HSE06 the carrier moves to other atoms on the way to the conduction band, and the curves follow it."}, {"member": "Mg_Ti in anatase TiO₂", "note": "Its own record has further notes."}, {"member": "Mg_Ga in β-Ga₂O₃", "note": "It lies on site 2 of Ga's 2 kinds (6 O at a mean 2.00 Å in the crystal). Its own record has further notes. HSE06's is 1.5 to over 2.5, by where the extension begins. DD-r²SCAN's and HISS's rest on an extended curve. In HSE06 the range of the electron's barrier includes an extension from a point at which two orbitals seem to mix, which tends to be too high."}, {"member": "Mg_Zr in monoclinic ZrO₂", "note": "Its own record has further notes."}, {"member": "Mg_Al in rhombohedral LaAlO₃", "note": "Its own record has further notes. HSE06's is over 2.5. HISS's rests on an extended curve."}, {"member": "Mg_B in bulk hexagonal BN", "note": "Its own record has further notes. In Mg_B(+1), Mg has left its site. In Mg_B(0), Mg has left its site. HSE06's is over 2.5."}, {"member": "Mg_Ge in quartz-type GeO₂", "note": "Its own record has further notes. In Mg_Ge(+1), Mg has left its site. In Mg_Ge(0), Mg has left its site. Its +1 is a form that was reached from a neighbouring charge, 0.82 eV (15% of the gap) under the search's, and other members may have such a form uncounted."}, {"member": "Mg_Sc in bixbyite Sc₂O₃", "note": "It lies on site 2 of Sc's 2 kinds (6 O at a mean 2.12 Å in the crystal). Its own record has further notes. HSE06's is over 2.5."}, {"member": "Mg_Hf in monoclinic HfO₂", "note": "Its own record has further notes."}, {"member": "Mg_B in cubic BN", "note": "Its own record has further notes. HSE06's is over 2.5."}, {"member": "Mg_Al in θ-Al₂O₃", "note": "It lies on site 2 of Al's 2 kinds (6 O at a mean 1.93 Å in the crystal). Its own record has further notes. HSE06's is over 2.5."}, {"member": "Mg_Si in α-quartz SiO₂", "note": "Its own record has further notes. In Mg_Si(+1), Mg has left its site. In Mg_Si(0), Mg has left its site. HSE06's is over 2.5."}, {"member": "Mg_Al in α-Al₂O₃", "note": "Its own record has further notes. HSE06's is over 2.5."}]}, {"quantity": "the classical barrier to capturing a hole, in eV, where the level is in the gap and the curves give one under 2.5", "methods_and_checks": ["DFT, in supercells of 120 to 224 sites, with the screened hybrid HSE06, r²SCAN with 1/ε∞ of exact exchange (DD-r²SCAN), the middle-range hybrid HISS and plain r²SCAN. Each has its own band edges and its own curves, along the line between the two charges' minima. A small v is a vacancy. These missed their lab check: half of 16 in HSE06 were 0.12 to 2.3 eV where the measured activation energy is under 0.09, so a high one doesn't show that the real capture is slow."], "members": [{"member": "Mg_Cu in cuprite Cu₂O", "note": "Its own record has further notes. In Mg_Cu(+1), Mg has left its site. In Mg_Cu(0), Mg has left its site."}, {"member": "Mg_In in bixbyite In₂O₃", "note": "Its own record has further notes. HSE06's and DD-r²SCAN's rest on an extended curve.", "HSE06": 0.06, "DD-r²SCAN": 0.0}, {"member": "Mg_Sn in rutile SnO₂", "note": "Its own record has further notes. DD-r²SCAN's rests on an extended curve.", "HSE06": 0.09, "DD-r²SCAN": 0.0, "HISS": 0.01}, {"member": "Mg_Ti in anatase TiO₂", "note": "Its own record has further notes. HSE06's, DD-r²SCAN's and r²SCAN's rest on an extended curve.", "HSE06": 0.05, "HISS": 0.01}, {"member": "Mg_Ga in β-Ga₂O₃", "note": "It lies on site 2 of Ga's 2 kinds (6 O at a mean 2.00 Å in the crystal). Its own record has further notes. HSE06's and DD-r²SCAN's rest on an extended curve.", "DD-r²SCAN": 0.0}, {"member": "Mg_Zr in monoclinic ZrO₂", "note": "Its own record has further notes. HSE06's, DD-r²SCAN's and HISS's rest on an extended curve.", "HSE06": 0.03, "DD-r²SCAN": 0.0}, {"member": "Mg_Al in rhombohedral LaAlO₃", "note": "Its own record has further notes. HSE06's, DD-r²SCAN's and HISS's rest on an extended curve.", "HISS": 0.08}, {"member": "Mg_B in bulk hexagonal BN", "note": "Its own record has further notes. In Mg_B(+1), Mg has left its site. In Mg_B(0), Mg has left its site. DD-r²SCAN's and r²SCAN's rest on an extended curve.", "HSE06": 0.09, "r²SCAN": 0.0}, {"member": "Mg_Ge in quartz-type GeO₂", "note": "Its own record has further notes. In Mg_Ge(+1), Mg has left its site. In Mg_Ge(0), Mg has left its site. Its +1 is a form that was reached from a neighbouring charge, 0.82 eV (15% of the gap) under the search's, and other members may have such a form uncounted. DD-r²SCAN's, HISS's and r²SCAN's rest on an extended curve. In HSE06 the carrier moves to other atoms on the way to the valence band, and the curves follow it.", "r²SCAN": 0.0}, {"member": "Mg_Sc in bixbyite Sc₂O₃", "note": "It lies on site 2 of Sc's 2 kinds (6 O at a mean 2.12 Å in the crystal). Its own record has further notes. HSE06's, DD-r²SCAN's and HISS's rest on an extended curve.", "HSE06": 0.07, "DD-r²SCAN": 0.01, "HISS": 0.03}, {"member": "Mg_Hf in monoclinic HfO₂", "note": "Its own record has further notes. HSE06's, DD-r²SCAN's and HISS's rest on an extended curve.", "HSE06": 0.04, "DD-r²SCAN": 0.0}, {"member": "Mg_B in cubic BN", "note": "Its own record has further notes. DD-r²SCAN's and HISS's rest on an extended curve.", "HSE06": 0.05, "DD-r²SCAN": 0.0, "HISS": 0.07}, {"member": "Mg_Al in θ-Al₂O₃", "note": "It lies on site 2 of Al's 2 kinds (6 O at a mean 1.93 Å in the crystal). Its own record has further notes. HSE06's, DD-r²SCAN's and HISS's rest on an extended curve.", "DD-r²SCAN": 0.0, "HISS": 0.09}, {"member": "Mg_Si in α-quartz SiO₂", "note": "Its own record has further notes. In Mg_Si(+1), Mg has left its site. In Mg_Si(0), Mg has left its site. DD-r²SCAN's and HISS's rest on an extended curve.", "HSE06": 0.0, "HISS": 0.01}, {"member": "Mg_Al in α-Al₂O₃", "note": "Its own record has further notes. HSE06's and DD-r²SCAN's rest on an extended curve."}]}]}